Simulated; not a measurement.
{"formula": "V3W2Cr", "space_group": "Cmmm", "property": "magnetocrystalline anisotropy and orbital moments", "method": {"name": "r²SCAN with spin–orbit coupling, in the projected form, by second variation, summed by tetrahedra", "program": "dft", "known_error": "On 20 ferromagnetic metals in our tests, given their measured structures and orders, it had the measured easy direction for 16 and the anisotropy constant within a factor of two for 10, but another order can reverse its sign. r²SCAN has no unique form for spins that can tilt. On 60 random magnets with small cells, in the DFT code but with smearing, older PAW data and coarser k-meshes, the spin–orbit part in its multicollinear form, which we trust less, differed from the projected form's by a median of 21%, and had the other sign for 6. In the projected form, second variation came within 10% of self-consistent runs for 56 of the 58 of those that had both."}, "notes": ["With so heavy an element, second variation can be a third off a self-consistent result.", "The anisotropy is for 0 K, and includes the dipolar energy. We haven't tested the orbital moments against measurements.", "The remaining notes are on the crystal's structure and ground state.", "r²SCAN puts the magnetic metals Cr, Fe and Co too low in energy beside many of their compounds, so one that has been made can seem unstable, most of all where that element is among its competing phases.", "r²SCAN can give a metal moments that are too large, or that the real one lacks, and can choose the wrong order."], "values": {"anisotropy_constant_MJ_per_m3": 0.12, "anisotropy_energy_meV_per_magnetic_atom": 0.031, "easy_axis": "c", "hard_axis": "b", "direction_is_clear_of_the_k_point_error": true, "orbital_moments_μB": {"spins along c": {"V1": -0.044, "V2": -0.029, "W": -0.009, "Cr": -0.021}, "spins along a": {"V1": -0.059, "V2": -0.03, "W": -0.004, "Cr": -0.016}}}, "structure": {"cell": {"a": 4.286, "b": 12.898, "c": 3.03}, "sites": [["V", "2a", 0, 0, 0], ["V", "4i", 0, 0.3355, 0], ["W", "4j", 0, 0.1654, 0.5], ["Cr", "2c", 0.5, 0, 0.5]], "relaxed_in": "r²SCAN", "starting_structure": "a calculated one from the Alexandria database"}, "ground_state": {"method": "r²SCAN", "program": "dft", "energy_above_hull_meV_per_atom": 41, "magnetic_order": "antiferromagnetic"}, "notes_on_the_results": {"notes": ["In the calculated order, spins are opposed in all of the Cr–V1 pairs at 2.62 Å and in none of the Cr–Cr pairs at 3.03 Å. An element's sites are numbered as they come in the structure. The real crystal's pattern can be another.", "Spin–orbit coupling is added to the collinear state by second variation. In r²SCAN the spin moments within atomic spheres are V1 ±0.77, V2 ±0.41, W ±0.12, Cr ±1.82 μB. The magnetic atoms are taken to be those of V1 and Cr.", "The easiest direction is c. Spins along a cost 0.0310 meV per magnetic atom more, and along b, the hardest, 0.0508. The barrier between the first two is K = 0.119 MJ/m³, to within about 0.048 from the k-points and how they are summed.", "In meV per magnetic atom, the energy along a less that along c is made of +0.0354 from spin–orbit coupling in second variation with smearing, −0.0151 from removing the smearing and +0.0108 from the dipolar fields between the atoms (without a sample's shape). Half the change in each element's spin–orbit energy is V +0.0563, W +0.0366, Cr −0.0521. That splits what two elements cause together equally between them, and would add up to the first part if second order were exact.", "Orbital moments are means over a site's atoms, projected on orthogonalised (Löwdin) atomic orbitals, in second variation, and positive where parallel to the atom's spin.", "The dipolar part is summed over the spin density of the run without spin–orbit coupling. It leaves out each atom's field on itself, taking an atom to be all the points that lie nearest to it. With touching spheres as the atoms, it would be +0.0107 meV per magnetic atom, in place of +0.0108.", "In its projected form, r²SCAN sees the spin density only along the direction that is being tested, so a tilt of the spins away from that direction has no exchange field.", "By the DFT code's own check, second variation's spin–orbit part may be off even in sign, through terms of higher order in the coupling or too coarse a k-mesh.", "The finest k-mesh has 7,938 points. The directions' energies are summed on it by tetrahedra, which have no smearing but converge more slowly with the k-mesh. The density, the spin and orbital moments and the elements' shares have a Gaussian smearing of 0.1 eV. The PAW data and the cutoff, of 528 eV, are the defaults of the DFT code."]}, "run_times": {"this_property": ["r²SCAN single point (12 atoms, 294 k-points, spin-polarised): 13 s on 8 vCPUs (Intel Xeon).", "NumPy and SciPy, dipolar sum over the spin density: 3 s on 8 vCPUs (Intel Xeon).", "r²SCAN single point with force-theorem magnetic anisotropy, continued from the converged state, 2 runs (12 atoms, 294 k-points, spin-polarised): 7.1 min (2,352-point k-mesh for the non-self-consistent bands) and 20 min (7,938-point k-mesh for the non-self-consistent bands) on 8 vCPUs (Intel Xeon).", "Together these used 3.7 vCPU-hours."]}}